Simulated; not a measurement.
{"formula": "Hf0.5Zr0.5B2", "space_group": "P6/mmm", "property": "random alloy", "of": {"alloy": "Hf1-xZrxB2", "x": 0.5}, "method": {"name": "r²SCAN on a special quasirandom cell of 60 atoms, at 0 K and without the entropy of mixing", "program": "The DFT code, and icet 4.0 for the arrangement", "known_error": "We have no test on such alloys, and in our tests on eight alloys of two metals, the mixing energy missed the measured or fitted one by 17 meV per atom on average, and by 48 in Cu–Au."}, "notes": ["Neither end member was found to have moments, and the cell was calculated without spin.", "The distances are means over each shared site's 12 nearest atoms.", "The formation energy is relative to hcp Hf, ω-Zr (lower in r²SCAN than its usual form) and α-rhombohedral B."], "caution": "Some of these results are doubtful; see the notes after them.", "values": {"mixing_energy_meV_per_atom": 1.1, "interaction_parameter_eV_per_shared_site": 0.013, "formation_energy_eV_per_atom": -1.065, "density_g_per_cm3": 8.59, "volume_Å3_per_atom": 10.08, "volume_above_vegards_law_percent": 0.0, "mean_nearest_neighbour_distances_Å": {"Hf–B": 2.53, "Zr–B": 2.53}}, "structure": {"cell": {"a": 3.153, "c": 3.514}, "sites": [[{"Hf": 0.5, "Zr": 0.5}, "1a", 0, 0, 0], ["B", "2d", "1/3", "2/3", 0.5]], "relaxed_in": "r²SCAN", "starting_structure": "one between the relaxed HfB2 and ZrB2, both begun in the structure of HfB2, which is a measured one from the Crystallography Open Database"}, "ground_state": {"method": "r²SCAN", "program": "dft", "energy_above_hull_meV_per_atom": 1}, "notes_on_the_results": {"notes": ["The mixing energy takes the end members on the cell's own k-points, and would be 1.0 meV per atom with them on their usual meshes. In our tests on small cells of metals, the k-points left errors of up to 4 meV per atom in the mixing energy.", "The structure is the supercell's average, in HfB2's symmetry, and the atoms lie up to 0.02 Å from its sites. A learned potential took the relaxation's first steps, and DFT finished it.", "Another structure of this formula, one from OQMD in space group P6/mmm, lies 2 meV per atom below the crystal, which counts as a tie, and has nearly the same volume."]}, "run_times": {"this_property": ["r²SCAN single point, 10 runs (3 atoms): from 4 s (448 k-points, spin-polarised) to 43 s (3,600 k-points) on 4 vCPUs (AMD EPYC), summing to 1.8 min.", "r²SCAN single point (60 atoms, 180 k-points): 2.9 min on 16 vCPUs (AMD EPYC).", "r²SCAN relaxation, 4 runs (3 atoms): from 5 s (1,584 k-points, 5 steps) to 24 s (8,379 k-points, 6 steps) on 4 vCPUs, summing to 51 s.", "r²SCAN relaxation (60 atoms, 4×4×4 k-mesh, 4 steps): 2.8 min on 16 vCPUs (AMD EPYC).", "r²SCAN single point with band energies, 2 runs (3 atoms, bands at 500 k-points): 7 s (1,617 k-points) and 7 s (1,584 k-points) on 4 vCPUs (AMD EPYC).", "r²SCAN single point with density of states (3 atoms, 5,508 k-points): 9 s on 4 vCPUs (AMD EPYC).", "r²SCAN+SOC single point with density of states (3 atoms, 5,508 k-points): 8 s on 16 vCPUs (AMD EPYC).", "The learned potential PET-MAD, first guess at the structure, which DFT may not use (3 atoms): 12 s on 4 vCPUs (AMD EPYC).", "The learned potential PET-MAD, relaxations of the shaken end members, with the choice of their supercell (60 atoms): 27 s on 4 vCPUs (Intel Xeon).", "icet and the learned potential PET-MAD, search for a special quasirandom structure, and its relaxation to start DFT from (60 atoms): 23 s on 4 vCPUs (Intel Xeon).", "Together these used 1.8 vCPU-hours.", "Of these, the runs added for a random alloy's supercell (methods run: r²SCAN, a learned potential) used 1.8 vCPU-hours.", "A calculation may also rest on runs that weren't added for it.", "Its runs, timed or not, include those on its pure end members."]}}